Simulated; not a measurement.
{"formula": "Ca2La3Zn3", "space_group": "Immm", "property": "a calculation that gave no result", "of": {"calculation": "magnetocrystalline anisotropy", "settings": {"functional": "r2SCAN", "self-consistent": false}}, "method": {"name": "magnetocrystalline anisotropy, for the crystal as relaxed in r²SCAN", "program": "dft"}, "caution": "The crystal's structure or ground state is in some doubt; see the notes after the results.", "structure": {"cell": {"a": 3.764, "b": 5.43, "c": 23.479}, "sites": [["Ca", "4i", 0, 0, 0.2171], ["La", "2a", 0, 0, 0], ["La", "4j", 0.5, 0, 0.389], ["Zn", "2c", 0.5, 0.5, 0], ["Zn", "4j", 0.5, 0, 0.1093]], "relaxed_in": "r²SCAN", "starting_structure": "a calculated one from the Alexandria database"}, "ground_state": {"method": "r²SCAN", "program": "dft", "energy_above_hull_meV_per_atom": 55, "magnetic_order": "ferromagnetic", "kind_of_order_is_decided_in_this_method": false}, "notes_on_the_results": {"notes": ["The anisotropy is not settled, since the spins' response to spin–orbit coupling could not be solved.", "The remaining notes are on the crystal's structure and ground state.", "The magnetic order is undecided, since a rougher run with opposed spins, which are slight within the atomic spheres, ended near or below parallel spins and wasn't followed up. DFT often gives a metal weak moments that the real one lacks, so this one's may not be real."]}, "run_times": {"this_calculation": ["r²SCAN single point with force-theorem magnetic anisotropy, stopped by an error (8 atoms, 200 k-points, spin-polarised): 78 s on 16 vCPUs (Intel Xeon)."]}}